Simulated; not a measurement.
{"step": "IrO(CH2CHCH2)* → IrO* + CH2CHCH2*", "face": "Ir(211)", "about": "Part of a network of reactions for the thermal atomic layer deposition of Ir on itself. The slab was cut from the crystal at rev-vdW-DF2's lattice (a = 3.859 Å), and is 8.5 Å thick, with its lowest 50% of atoms held. It has (111) terraces three atoms wide, between (100) steps. In rev-vdW-DF2's tests of this slab with Cl, CO and an adatom, a finer k-mesh than the energies' moved an energy of adsorption by up to 0.008 eV (0.4%), a wider cell (where the site was the same) by 0.009 eV (0.5%), and more held layers by 0.02 eV (1.2%), where the percentages are of those energies' mean size.", "method": "Plane-wave PAW DFT in our DFT code. rev-vdW-DF2 made the structures and vibrations, from starts that learned potentials proposed, and r²SCAN+rVV10, optB88-vdW and RPBE are single points on those structures. optB88-vdW is close kin to rev-vdW-DF2, so their agreement shows little, and RPBE has no dispersion, so it binds large fragments too weakly. A star marks what is adsorbed. Each fragment is alone in its cell on a clean face, where a film that grows is crowded and rough. Energies are electronic, with no zero-point energy unless they say so. The slab is Ir72, with its lowest 36 atoms held, in a cell of 1.09 nm² by 25 Å, with a dipole correction. Its k-mesh is 2×2 shifted for structures and 3×3 shifted for energies, which are extrapolated from a Gaussian smearing of 0.2 eV. Each energy had a search for lower electronic states. rev-vdW-DF2's also tested for a magnet, and the other methods have spin only where it found one. Wavenumbers are with the slab held still, so by the reduced mass the stretch of a bond to one of its atoms is too low, by up to about half where that atom is much the lighter. Reactants and products are each at their lowest found, and apart, from runs that aren't among those timed here. Atoms count as bonded within 1.22 times the sum of their covalent radii plus 0.1 Å, and hollows of different stacking aren't told apart.", "search": "The learned potential PET-MAD began 32 scans, and refined the lowest, which it also tried at 24 other places. Another learned potential climbed from 32 copies of the lowest tops. DFT tried 3 of the lowest paths, and a lower one may exist. Moves between sites and conformers are taken to be faster than the step. One calculator jumped between all these structures, which is the likely cause of any warning on its trajectory's energy.", "known_errors": ["Against 15 barriers of small molecules on Ru, Rh, Ir and NiAl, derived from measurements (three are those of functionals that match molecular beams, one of them RPBE), the mean absolute error was 0.41 eV (46% of the mean size) in rev-vdW-DF2, 0.50 (55%) in r²SCAN+rVV10, 0.35 (39%) in optB88-vdW and 0.16 (18%) in RPBE. On average rev-vdW-DF2 put the 7 from the gas 0.56 eV (77%) too low, the 5 splittings on the surface 0.29 eV (31%) too low and the 3 recombinations 0.28 eV (22%) too high. In rev-vdW-DF2, 29 differences between them of over 0.2 eV (0.87 on average) were 58% off, and 86% had the right sign. So rev-vdW-DF2 missed our pass mark (0.2 eV and 25%, with differences under 50% off and 85% right in sign). RPBE met it. Trends between faces are barely tested. No measured case had a halogen, a precursor or a large ligand, or was on Mo or a silicide.", "In all 26 whole reactions that were checked against tabulated enthalpies (of metal halides, carbonyls and RuO₄), all four methods put the way from the gaseous precursor to the film too far uphill, by a mean 1.6 to 1.9 eV a molecule (47% to 57% of the mean size). Their spread doesn't show this error, and how it's shared among the steps is unknown.", "A random 162 steps were searched again on PET-MAD alone, about three times as hard and from another seed. In rev-vdW-DF2 its top was over 0.1 eV lower (about 14% of a typical barrier) in 24, and that much higher in 11. Only 10 of the lower ones were converged saddles that lead to the products, and those were at most 0.5 eV lower.", "As a test of the program alone, VASP made r²SCAN+rVV10 single points on the same structures for 1099 steps of smaller fragments without spin. Its barriers differed from our DFT code's by a mean 0.004 eV (0.6% of their mean size), and by at most 0.03."], "outcome": "The top is a saddle that was converged on DFT's forces, with a negative curvature along its mode. DFT relaxations from its two sides gave the structures before and after it. Those could stop at 0.05 eV/Å, so either may be a shelf and no true minimum.", "top_above_the_reactants_eV": {"rev-vdW-DF2": 0.29, "r²SCAN+rVV10": 0.3, "optB88-vdW": 0.28, "RPBE": 0.27, "range": "0.03 eV, 11% of their mean size (0.02 eV without RPBE)"}, "reaction_energy_eV": {"rev-vdW-DF2": -1.02, "r²SCAN+rVV10": -1.08, "optB88-vdW": -1.03, "RPBE": -1.27, "range": "0.25 eV, 23% of their mean size (0.06 eV without RPBE)", "signs": "agree"}, "rates": {"about": "By transition-state theory, at kT/h over the highest in free energy of the top and the two sides, with no tunnelling, diffusion or count of equivalent paths. Where two fragments meet, a constant is per site, and is to be multiplied by both coverages. The adsorbate's atoms vibrate harmonically on a rigid slab, with imaginary modes and those under 50 cm⁻¹ raised to that, which understates the entropy of what is loosely bound.", "°C": [200, 300, 400], "forward": {"rev-vdW-DF2_zero_point_change_to_the_top_eV": -0.02, "rev-vdW-DF2_prefactor_over_the_top_at_300_°C_per_s": "8.1e+12", "log10_rate_constant_per_s": {"rev-vdW-DF2": [9.9, 10.5, 10.9], "r²SCAN+rVV10": [9.9, 10.4, 10.8], "optB88-vdW": [10.1, 10.6, 11.0], "RPBE": [10.2, 10.7, 11.0], "range": [0.3, 0.3, 0.2], "range_without_RPBE": [0.2, 0.2, 0.2]}}, "backward": {"rev-vdW-DF2_zero_point_change_to_the_top_eV": -0.05, "rev-vdW-DF2_prefactor_over_the_top_at_300_°C_per_s": "2.0e+12", "log10_rate_constant_per_s": {"rev-vdW-DF2": [-1.3, 1.1, 2.8], "r²SCAN+rVV10": [-1.9, 0.6, 2.3], "optB88-vdW": [-1.1, 1.2, 2.9], "RPBE": [-3.6, -0.8, 1.1], "range": [2.5, 2.0, 1.8], "range_without_RPBE": [0.8, 0.6, 0.6]}}}, "in_rev-vdW-DF2": {"apart": {"IrO(CH2CHCH2)*": "Ir to 5 Ir; C to 1 Ir; O to 1 Ir", "IrO*": "Ir to 5 Ir", "CH2CHCH2*": "C to 1 Ir (×2); C to 2 Ir"}, "along_the_path": {"before": {"eV_against_the_top_on_the_structures_mesh": -0.13, "parting_Ir1–C7_Å": 2.13, "bonded": "Ir to 5 Ir; C to 1 Ir (×2); O to 1 Ir"}, "top": {"eV_against_the_top_on_the_structures_mesh": 0.0, "parting_Ir1–C7_Å": 2.24, "bonded": "Ir to 5 Ir; C to 1 Ir (×2); O to 1 Ir"}, "after": {"eV_against_the_top_on_the_structures_mesh": -0.37, "parting_Ir1–C7_Å": 3.47, "bonded": "Ir to 5 Ir; C to 1 Ir (×3); O to 1 Ir"}}, "at_the_top": {"bonds_to_the_slab_Å": {"Ir1–Ir(s)": [2.61, 2.62, 2.62, 2.63, 2.75], "C2–Ir(s)": [2.11], "C5–Ir(s)": [2.17], "O10–Ir(s)": [2.05]}, "own_bonds_Å": {"C2–C5": 1.48, "Ir1–C7": 2.24, "C5–C7": 1.47, "Ir1–O10": 1.86}, "bader_charge_e": -0.43, "bader_charges_e": {"Ir1": 0.44, "C2": -0.13, "C5": -0.09, "C7": -0.14, "O10": -0.75}, "work_function_eV": {"clean": 5.53, "with_it": 4.88}, "d_band_centre_of_the_bonded_atoms_when_clean_eV": -2.07, "largest_move_of_a_slab_atom_Å": 0.18, "wavenumbers_cm-1": "144i 78 84 104 117 125 153 319 346 385 426 530 618 639 689 835 889 936 996 1007 1122 1171 1320 1371 1390 2923 2941 3005 3023 3057", "structure_Å": "Ir1 0.00 0.00 0.79; C2 1.70 -3.54 2.04; H3 1.86 -4.44 2.65; H4 2.51 -2.82 2.18; C5 0.34 -2.97 2.15; H6 -0.43 -3.65 2.53; C7 0.13 -1.54 2.41; H8 -0.76 -1.31 3.01; H9 1.05 -1.03 2.75; O10 1.05 1.42 1.40; Ir(s) -1.02 1.02 -1.41; Ir(s) 1.17 -0.76 -1.41; Ir(s) 1.50 1.89 -0.55; Ir(s) -0.31 -2.51 0.13; Ir(s) -2.40 -0.75 0.03; Ir(s) 1.76 -4.26 0.05"}}, "run_times": ["a search for a fragment's poses with the learned potential PET-MAD (82 atoms): 1,052 s on 16 vCPUs (Intel Xeon).", "a search for a step's saddles with the learned potential PET-MAD (82 atoms): 1,081 s on 16 vCPUs (AMD EPYC).", "rev-vdW-DF2 search for a saddle and its ends in our DFT code, with the learned potential PET-MAD choosing the steps, 2 runs (82 atoms): 553 to 673 s each on 16 vCPUs (AMD EPYC).", "rev-vdW-DF2 relaxation of a slab in our DFT code (72 atoms): 37 s on 16 vCPUs (AMD EPYC).", "rev-vdW-DF2 single point on a slab in our DFT code, with a search for lower electronic states, 3 runs (72 to 82 atoms): 23 to 462 s each on 16 vCPUs (AMD EPYC).", "r²SCAN+rVV10 single point on a slab in our DFT code, with a search for lower electronic states, 2 runs (72 to 82 atoms): 120 to 251 s each on 16 vCPUs (AMD EPYC).", "optB88-vdW single point on a slab in our DFT code, with a search for lower electronic states, 2 runs (72 to 82 atoms): 48 to 133 s each on 16 vCPUs (AMD EPYC).", "RPBE single point on a slab in our DFT code, with a search for lower electronic states, 2 runs (72 to 82 atoms): 37 to 58 s each on 16 vCPUs (AMD EPYC).", "searches for saddles and their ends with a learned potential, and not DFT (82 atoms): 30 s on one shared H100.", "rev-vdW-DF2 force constants of an adsorbate by finite differences in our DFT code, 2 runs (82 atoms): 522 to 1,879 s each on 16 vCPUs (AMD EPYC, Intel Xeon)."]}